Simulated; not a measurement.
{"material": "amorphous SiO₂/largely crystalline HfO₂ with an oxide layer of 75% Sc and 25% Al", "family": "dipole layers between amorphous silica and largely crystalline hafnia", "design": {"dopant": "Sc", "codopant": "Al", "share": 25}, "added_cations_1e14_per_cm2": {"Al": 1.81, "Sc": 5.44}, "method": "Learned potentials made this structure. NEP89 quenched the two films, and PET-MAD relaxed them, and then, with every mass set to 25 u, melted the middle of the stack at 5000 K, held it at 3200 K for 4.5 ps, cooled it to 1400 K in 9 ps and then to 100 K, and relaxed it. r²SCAN at 500 eV (PAW, Γ point, dipole correction) then relaxed it for up to 12 steps, towards 0.12 eV/Å. Atoms tagged 0 stayed where the potentials put them, and those tagged 2 moved as one body. The undoped stacks' and crystalline oxides' values were calculated beforehand in the DFT code, with the same PAW files. A threshold shift is the vacuum step of a blank, which is the same stack with a layer of HfO₂, less this stack's.", "check_against_measurements": "This method missed its check: for six elements, differences between mean shifts were 0.32 V off, where 0.25 was allowed and predicting no change gives 0.44. That supports a large change's direction, and not its size. The other quantities are unchecked. Measured with Al alone, in other stacks: +40 mV for each 10¹⁴/cm² (Suarez-Segovia et al., IEEE Electron Device Letters), and +0.12 V for 0.56 nm of its oxide (Zheng et al., IEEE Transactions on Electron Devices, 2022). Measured with Sc alone, in other stacks: −0.05 V for a whole film of its oxide, with fixed charge taken out (Adachi et al., ECS Transactions 11(4), 157, 2007).", "limits": "There is no silicon channel, gate metal or fixed charge, and the layer was put at the interface by hand. The potentials have no explicit long-range electrostatics. PET-MAD's energies favour large dipoles more than r²SCAN's do, so it probably exaggerates differences between layers. The slab's free faces can set its gap. The melt's height is fixed by an assumed volume for each oxide, which the added thickness mostly repeats.", "note": "This is one small glass. Its step scatters from glass to glass by 0.6 to 1.2 V, depending on the layer, so only the mean of many is a prediction. A state's shares are as the DFT code divides it among the atoms, and another division would give other shares.", "zero_of_the_shifts": "The blank only adds HfO₂ to HfO₂, which should shift nothing, yet its vacuum step lies 0.26 ± 0.05 V from that of the stack with no layer, for an unknown cause. So the zero of these shifts is unsure by about that much, and those from the blank were mostly more negative than the measured ones. This layer's mean shift is negative from the blank and positive from the stack with no layer, so the calculation doesn't show which way it moves a threshold.", "threshold_shift_of_all_cells_V": {"mean": -0.063, "standard_error": 0.067, "cells": 127, "mean_from_the_stack_with_no_layer": 0.198}, "r2SCAN": {"vacuum_step_hafnia_less_silica_eV": -0.85, "slab_gap_eV": 4.435, "highest_filled_state_shares": {"Si": 0.0, "O": 0.95, "Hf": 0.05, "Sc": 0.0, "Al": 0.0}, "lowest_empty_state_shares": {"Si": 0.0, "O": 0.29, "Hf": 0.21, "Sc": 0.49, "Al": 0.01}, "threshold_shift_V": -0.755, "largest_force_left_eV_per_angstrom": 0.092, "dopants": {"Al": {"effective_coordination_number": 3.99, "oxygen_bond_angstrom": 1.775, "share_of_its_oxygens_on_Si": 0.5, "share_of_its_oxygens_on_Hf": 0.38}, "Sc": {"effective_coordination_number": 4.73, "oxygen_bond_angstrom": 2.073, "share_of_its_oxygens_on_Si": 0.33, "share_of_its_oxygens_on_Hf": 0.62}}, "Si_O_Si_bridges": 44, "oxygens_on_one_Si": 8, "O_O_bonds": 0}, "structure_from_the_learned_potentials": {"cell_angstrom": [10.5, 10.5, 29.0], "elements": "Si Si O O Si O O Si O Si Si Si O O O O Si Si O O O O Si O O O O O Si O Si O O O O O Si O Si O Si O O O O O O O O O Si O Si Si Si Si O Si O O O O O Si Si O O O O O O Si O Hf O Hf O O O O O O O O O Hf O Hf Hf O O O O O O Hf Hf O Hf Hf O O O O O O Hf Hf O Hf Hf Hf O O Hf O Hf O O Hf O Hf O O Hf Hf O Hf O O O O O O Hf O O O O Hf O Hf O O O O O Sc O O Sc O O Sc O O Sc Al Al Sc Sc O O O", "tags": "01100001000110100010110101011010010101101011100000010111000111101101010122212111112121121221121211112112222111212221222222221211222111221122111111111111111111111111", "positions_angstrom": [[4.136, 7.156, 6.591], [7.071, 9.197, 13.063], [7.843, 2.892, 11.664], [8.192, 3.64, 8.909], [0.783, 10.255, 6.243], [3.46, 0.611, 9.275], [5.888, 6.121, 8.809], [4.423, 6.332, 11.946], [10.328, 5.417, 8.188], [1.398, 2.364, 6.736], [1.23, 7.497, 6.162], [6.047, 6.834, 14.649], [7.563, 8.554, 11.637], [1.045, 3.868, 6.312], [4.812, 4.838, 11.349], [9.166, 0.664, 9.108], [3.33, 0.616, 7.667], [4.938, 7.411, 9.206], [6.909, 5.468, 14.803], [4.761, 0.127, 7.128], [3.57, 9.86, 14.502], [5.151, 7.047, 15.98], [5.347, 4.935, 7.787], [3.353, 0.362, 12.07], [4.253, 4.158, 8.696], [7.04, 8.126, 14.37], [7.31, 9.97, 7.344], [1.238, 6.72, 10.23], [9.158, 8.208, 11.239], [4.71, 5.647, 6.472], [8.683, 3.576, 10.426], [0.608, 2.029, 8.117], [0.932, 1.259, 5.607], [1.291, 0.999, 10.483], [3.703, 7.352, 8.15], [3.759, 2.498, 10.849], [5.804, 9.42, 7.412], [2.372, 4.529, 10.405], [9.607, 5.455, 12.322], [8.168, 1.87, 6.962], [0.043, 1.519, 9.55], [9.794, 10.191, 6.839], [0.229, 9.554, 14.326], [5.7, 10.019, 12.903], [2.855, 6.365, 12.312], [0.265, 6.257, 5.718], [1.03, 7.616, 7.791], [5.348, 8.243, 6.344], [2.071, 10.156, 7.261], [5.714, 8.797, 8.916], [7.937, 3.423, 7.336], [10.085, 2.794, 10.407], [8.584, 0.428, 7.586], [2.917, 1.107, 10.7], [3.872, 3.985, 10.275], [1.767, 5.687, 11.332], [6.418, 3.913, 7.159], [10.377, 4.962, 6.625], [2.784, 7.264, 5.734], [4.58, 7.403, 10.756], [9.985, 9.543, 11.578], [8.926, 5.101, 10.89], [7.527, 2.538, 14.332], [0.256, 6.779, 8.956], [4.318, 0.246, 13.405], [9.449, 7.055, 12.419], [2.973, 2.084, 7.038], [9.491, 7.62, 9.716], [0.846, 8.879, 5.392], [9.042, 4.417, 13.438], [8.918, 4.305, 6.381], [8.603, 2.809, 13.16], [3.431, 0.158, 23.544], [10.051, 7.155, 22.081], [5.917, 1.906, 21.781], [8.491, 5.51, 19.518], [5.914, 5.405, 21.788], [4.494, 7.112, 19.902], [4.643, 1.678, 14.209], [7.179, 7.107, 19.672], [9.618, 7.124, 15.89], [1.844, 5.143, 17.524], [0.666, 8.904, 21.788], [7.273, 3.788, 19.736], [0.663, 5.406, 21.794], [0.666, 7.17, 17.409], [7.123, 5.435, 17.712], [2.138, 1.906, 23.173], [5.884, 10.492, 18.184], [8.679, 3.654, 23.549], [8.64, 1.911, 21.585], [7.08, 8.771, 17.801], [9.779, 0.123, 19.905], [3.393, 1.913, 21.589], [4.28, 1.499, 17.641], [10.05, 3.656, 22.078], [3.044, 1.82, 19.296], [9.415, 3.602, 16.338], [0.379, 3.62, 18.108], [8.288, 1.905, 19.599], [5.916, 8.905, 21.785], [4.517, 8.887, 18.015], [9.807, 3.728, 19.89], [3.391, 8.904, 21.592], [3.429, 3.655, 23.547], [8.637, 5.404, 21.592], [2.137, 5.404, 23.177], [3.168, 8.912, 19.494], [7.281, 0.064, 19.662], [8.461, 8.788, 19.483], [2.136, 8.904, 23.176], [0.304, 0.178, 18.065], [8.679, 0.158, 23.539], [8.678, 7.155, 23.551], [7.386, 8.904, 23.174], [2.023, 7.236, 19.076], [10.054, 0.156, 22.072], [6.238, 3.654, 23.599], [3.388, 5.404, 21.591], [7.388, 1.906, 23.169], [3.428, 7.154, 23.546], [4.804, 0.156, 22.074], [6.24, 0.157, 23.599], [0.988, 3.654, 23.605], [3.033, 5.369, 19.388], [7.386, 5.404, 23.176], [5.675, 3.23, 16.216], [5.891, 3.776, 18.246], [0.991, 0.156, 23.599], [0.988, 7.157, 23.608], [6.238, 7.156, 23.601], [1.534, 9.308, 17.076], [6.934, 1.987, 18.062], [9.561, 1.927, 18.106], [4.8, 3.655, 22.073], [8.64, 8.902, 21.591], [1.538, 1.911, 17.802], [1.977, 3.643, 19.59], [0.666, 1.907, 21.785], [4.8, 7.153, 22.075], [4.51, 3.567, 19.753], [5.769, 7.201, 18.172], [9.703, 7.136, 20.054], [9.837, 5.575, 17.96], [9.859, 8.724, 18.043], [1.964, 0.037, 19.469], [4.512, 0.196, 19.903], [9.002, 9.023, 15.47], [8.269, 10.073, 13.711], [5.284, 6.767, 13.208], [3.389, 5.737, 16.076], [0.669, 5.09, 12.313], [1.95, 7.1, 15.777], [8.215, 1.84, 16.278], [6.297, 0.442, 16.219], [3.996, 4.69, 14.612], [8.62, 5.361, 16.11], [4.996, 1.579, 15.985], [9.893, 10.478, 13.059], [1.952, 9.018, 15.174], [5.648, 3.768, 14.321], [4.468, 5.416, 17.916], [9.362, 0.226, 16.388], [9.797, 1.732, 13.125]]}, "structure_after_r2SCAN": {"cell_angstrom": [10.5, 10.5, 29.0], "elements": "Si Si O O Si O O Si O Si Si Si O O O O Si Si O O O O Si O O O O O Si O Si O O O O O Si O Si O Si O O O O O O O O O Si O Si Si Si Si O Si O O O O O Si Si O O O O O O Si O Hf O Hf O O O O O O O O O Hf O Hf Hf O O O O O O Hf Hf O Hf Hf O O O O O O Hf Hf O Hf Hf Hf O O Hf O Hf O O Hf O Hf O O Hf Hf O Hf O O O O O O Hf O O O O Hf O Hf O O O O O Sc O O Sc O O Sc O O Sc Al Al Sc Sc O O O", "tags": "01100001000110100010110101011010010101101011100000010111000111101101010122212111112121121221121211112112222111212221222222221211222111221122111111111111111111111111", "positions_angstrom": [[4.136, 7.156, 6.591], [6.988, 8.928, 13.001], [7.822, 2.765, 11.592], [8.192, 3.64, 8.909], [0.783, 10.255, 6.243], [3.46, 0.611, 9.275], [5.888, 6.121, 8.809], [4.315, 6.252, 11.861], [10.328, 5.417, 8.188], [1.398, 2.364, 6.736], [1.23, 7.497, 6.162], [5.931, 6.552, 14.46], [7.509, 8.315, 11.575], [1.045, 3.868, 6.312], [4.755, 4.774, 11.282], [9.166, 0.664, 9.108], [3.33, 0.616, 7.667], [4.938, 7.411, 9.206], [6.704, 5.138, 14.469], [4.761, 0.127, 7.128], [3.455, 9.643, 14.382], [4.945, 6.663, 15.72], [5.347, 4.935, 7.787], [3.28, 0.108, 11.914], [4.253, 4.158, 8.696], [6.987, 7.825, 14.3], [7.31, 9.97, 7.344], [1.2, 6.68, 10.244], [9.123, 8.078, 11.224], [4.71, 5.647, 6.472], [8.668, 3.53, 10.417], [0.608, 2.029, 8.117], [0.932, 1.259, 5.607], [1.246, 0.946, 10.461], [3.703, 7.352, 8.15], [3.678, 2.444, 10.891], [5.804, 9.42, 7.412], [2.304, 4.462, 10.334], [9.563, 5.348, 12.351], [8.168, 1.87, 6.962], [0.03, 1.515, 9.541], [9.794, 10.191, 6.839], [0.174, 9.234, 14.286], [5.602, 9.704, 12.785], [2.765, 6.284, 12.267], [0.265, 6.257, 5.718], [1.03, 7.616, 7.791], [5.348, 8.243, 6.344], [2.071, 10.156, 7.261], [5.714, 8.797, 8.916], [7.937, 3.423, 7.336], [10.096, 2.799, 10.401], [8.584, 0.428, 7.586], [2.86, 1.037, 10.68], [3.805, 3.912, 10.243], [1.69, 5.586, 11.301], [6.418, 3.913, 7.159], [10.377, 4.962, 6.625], [2.784, 7.264, 5.734], [4.457, 7.362, 10.707], [9.908, 9.431, 11.565], [8.829, 5.04, 10.941], [7.342, 2.352, 14.156], [0.256, 6.779, 8.956], [4.223, -0.053, 13.233], [9.462, 6.954, 12.427], [2.973, 2.084, 7.038], [9.46, 7.549, 9.688], [0.846, 8.879, 5.392], [9.007, 4.243, 13.438], [8.918, 4.305, 6.381], [8.526, 2.635, 13.101], [3.079, -0.288, 23.138], [9.699, 6.71, 21.675], [5.565, 1.461, 21.374], [8.186, 5.082, 19.118], [5.562, 4.96, 21.382], [4.157, 6.705, 19.511], [4.506, 1.429, 13.898], [6.876, 6.689, 19.304], [9.482, 6.592, 15.494], [1.578, 4.688, 17.111], [0.313, 8.458, 21.382], [6.932, 3.388, 19.405], [0.311, 4.961, 21.388], [0.438, 6.644, 17.077], [6.872, 5.001, 17.341], [1.786, 1.461, 22.766], [5.572, 10.063, 17.786], [8.327, 3.209, 23.143], [8.288, 1.466, 21.179], [6.799, 8.356, 17.41], [9.472, -0.413, 19.508], [3.041, 1.468, 21.182], [3.975, 1.044, 17.258], [9.698, 3.21, 21.672], [2.755, 1.39, 18.943], [9.26, 3.107, 15.999], [0.091, 3.161, 17.742], [7.923, 1.542, 19.217], [5.563, 8.459, 21.379], [4.228, 8.464, 17.625], [9.468, 3.302, 19.506], [3.039, 8.458, 21.186], [3.077, 3.21, 23.141], [8.285, 4.959, 21.186], [1.785, 4.959, 22.771], [2.784, 8.499, 19.028], [6.976, -0.328, 19.232], [8.167, 8.362, 19.059], [1.784, 8.459, 22.77], [0.048, -0.244, 17.781], [8.327, -0.287, 23.133], [8.326, 6.71, 23.145], [7.034, 8.459, 22.767], [1.684, 6.728, 18.788], [9.702, -0.289, 21.666], [5.886, 3.209, 23.192], [3.036, 4.959, 21.185], [7.036, 1.461, 22.763], [3.076, 6.709, 23.14], [4.451, -0.289, 21.668], [5.888, -0.288, 23.192], [0.636, 3.209, 23.198], [2.726, 4.927, 19.03], [7.034, 4.959, 22.77], [5.219, 2.965, 15.888], [5.589, 3.416, 17.884], [0.638, -0.289, 23.193], [0.636, 6.712, 23.202], [5.886, 6.711, 23.195], [1.458, 8.817, 17.062], [6.634, 1.652, 17.643], [9.278, 1.488, 17.816], [4.448, 3.21, 21.667], [8.288, 8.456, 21.184], [1.256, 1.446, 17.428], [1.656, 3.207, 19.219], [0.314, 1.462, 21.379], [4.448, 6.708, 21.669], [4.189, 3.134, 19.368], [5.462, 6.789, 17.844], [9.396, 6.719, 19.617], [9.576, 5.098, 17.584], [9.551, 8.251, 17.515], [1.644, -0.323, 19.236], [4.198, -0.241, 19.493], [8.853, 8.531, 15.363], [8.162, 9.822, 13.662], [5.21, 6.769, 13.044], [3.174, 5.302, 15.705], [0.613, 4.936, 12.277], [1.809, 6.75, 15.519], [8.006, 1.378, 15.96], [6.057, 0.108, 15.847], [3.832, 4.49, 14.109], [8.447, 4.864, 15.702], [4.752, 1.262, 15.673], [9.807, 10.256, 13.107], [1.894, 8.698, 15.096], [5.418, 3.455, 13.969], [4.179, 5.026, 17.57], [9.192, -0.17, 16.115], [9.682, 1.52, 13.153]]}, "run_times": ["melt and quench of 2 cells with the learned potential PET-MAD, 64 runs (164 atoms): 2,057 to 5,938 s each on 4 vCPUs (AMD EPYC, Intel Xeon).", "r²SCAN relaxation, 128 runs (164 atoms): 103 to 852 s each on 16 vCPUs (AMD EPYC, Intel Xeon).", "HSE06 single point, 4 runs (164 atoms): 403 to 654 s each on 16 vCPUs (AMD EPYC)."]}